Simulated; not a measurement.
{"formula": "La21Mn8Sn7C12", "space_group": "Fm-3m", "property": "magnetic moments under pressure", "method": {"name": "r²SCAN, from cells of slightly less and more volume with the shape and atoms relaxed, at 0 K", "program": "dft", "known_error": "In our tests of r²SCAN on three strongly magnetic metals, the net moment's fall with pressure was within 12% of the measured one in two of them, but three times too small in YFe₂, and in 29 crystals whose d ln m/d ln V was 1 or more, another meta-GGA found no magnetic order in half, and typically differed by a factor of two in the rest."}, "notes": ["The values leave out spin–orbit coupling.", "The remaining notes are on the crystal's structure and ground state.", "r²SCAN can give a metal moments that are too large, or that the real one lacks, and can choose the wrong order."], "caution": "The crystal's structure or ground state is in some doubt; see the notes after the results.", "values": {"log_moment_slope_with_log_volume": 1.64, "hydrostatic_bulk_modulus_GPa": 62.3}, "structure": {"cell": {"a": 16.646}, "sites": [["La", "4a", 0, 0, 0], ["La", "32f", 0.1336, 0.1336, 0.1336], ["La", "48i", 0.5, 0.1678, 0.1678], ["Mn", "32f", 0.308, 0.308, 0.308], ["Sn", "4b", 0.5, 0.5, 0.5], ["Sn", "24e", 0.2092, 0, 0], ["C", "48g", 0.1109, 0.25, 0.25]], "relaxed_in": "r²SCAN", "starting_structure": "a measured one from the Crystallography Open Database"}, "ground_state": {"method": "r²SCAN", "program": "dft", "energy_above_hull_meV_per_atom": 0, "magnetic_order": "antiferromagnetic", "kind_of_order_is_decided_in_this_method": false}, "notes_on_the_results": {"notes": ["With 2% less and more volume (steps of 0.02 in ln V), and the shape and atoms relaxed, in the same magnetic order, the pressure changes by +1.29 and −1.20 GPa, which is a bulk modulus of 62.3 GPa.", "The integral of the spin density's size, which is 0.55 μB per atom, changes by −3.24% when squeezed and by +3.34% when stretched, so d ln m/d ln V is 1.64.", "The remaining notes are on the crystal's structure and ground state.", "The magnetic order is undecided, since the lowest states are too close to rank with confidence.", "Against the structure on which the magnetic orders were first compared, the lowest one's relaxation shifts atoms by up to 0.06 Å."]}, "run_times": {"this_property": ["r²SCAN relaxation in a fixed cell, 3 runs (48 atoms, 5×5×5 k-mesh, spin-polarised): from 3.5 min (3 steps) to 5.1 min (4 steps) on 16 vCPUs (AMD EPYC), summing to 13 min."]}}